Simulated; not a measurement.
{"what": "the Hf 4f and O 1s XPS lines at a defect", "defect": "a vacancy of O", "place": "5.5 Å into the amorphous HfO₂ from interface 1, amorphous HfO₂ under amorphous SiO₂", "stack": "amorphous HfO₂ on amorphous SiO₂", "series": ["XPS lines: the vacancy at site 189 in a stack of amorphous HfO₂ on amorphous SiO₂, and in stacks of the same bonding, by the share of Zr among Hf and Zr"], "model": "The clean cell has 225 atoms and is 11.0 × 11.0 Å in the plane. It repeats 12 Å of amorphous HfO₂ and 12 Å of amorphous SiO₂, with no vacuum. The periodic stack has 12 Å of amorphous HfO₂ and 12 Å of amorphous SiO₂, with two abrupt interfaces and no hydrogen. Both glasses were melted and quenched together, with walls to keep their cations from mixing, on the learned potential NEP89, and then annealed on the learned potential PET-MAD, while a restraint kept the layers from polarising along the normal. This one was chosen from 12 that r²SCAN relaxed, by their energies, gaps, built-in fields and odd coordinations. r²SCAN aged it by keeping whichever of 441 local disturbances lowered it, and relaxed its atoms and its period at a fixed area. It is one model of many possible local structures.", "method": "XPS binding energies by ΔSCF in VASP 6.6.1, with plane waves to 420 eV and PAW potentials, in the screened hybrid HSE06, the meta-GGA r²SCAN and the GGA PBEsol, each self-consistent. A binding energy is the total energy with one core electron taken from one atom, less the ground state's, with the atoms held. The valence electrons relax about the hole. The hole is spherical and has no spin, and the other core electrons are frozen, so there are no multiplets, spin–orbit splittings, satellites or widths. The structures were relaxed beforehand in our DFT code's HSE06. The runs have the one k-point (¼, ¼, ¼). The electron leaves the cell, and the hole's periodic images are removed by this study's own solution of Komsa and Pasquarello's model, with the layers' calculated optical permittivities. That leaves a lone hole at its nearest interface, with the thick layer on each side going on for ever, and with any layer of under 8.5 Å between them as it is. No layer has free carriers. The defect has the lowest form that a search found near its site, from starts that were built by rule or proposed by learned potentials. It's named as it was built, and its bonds show what it became. Only a few of the added and near atoms have a hole. Most near ones were picked for a bond to an added atom or for the largest change of their potential in our DFT code, so they aren't typical. Each charge has the spin that a search for lower electronic states found in our DFT code, and keeps it with the hole. Of the charges that stayed at the defect, those given are up to three that HSE06 has lowest as the Fermi level crosses the gap of amorphous HfO₂, with the one at its top, and the neutral one of a bare O vacancy. None under −4 was tried, and those over +4 only for some impurities and added protons. The defect's own images are removed by that model too, with static permittivities, and its cell is lined up with the clean stack at the far atoms. The PAW files are Hf_sv_GW, O and Si_GW. VASP's warning from BRMIX comes once, as a charged cell's run starts from neutral atoms' densities, and is harmless there. Where mixing didn't settle, a run went on by direct minimisation, and any error from FEXCP is that first try's.", "known_errors": "Against measurements, this study's HSE06 values (r²SCAN's at metals) were off on average by 0.32 eV (28.4%) in 55 shifts of atoms at interfaces or defects (with the right sign in 50 of the 51 of 0.3 eV or more), 0.33 eV (12.1%) in 16 shifts between layers (with the right sign in 16 of the 16 of 0.3 eV or more) and 0.42 eV (42% of a typical shift of 1 eV) in 38 lines counted from another element's or from a metal's Fermi level. Our marks are 25% with nine right signs in ten for each of the first two groups, and 0.5 eV for the third. By those, the first misses. Without GeO₂'s values, whose miss led us to change Ge's PAW file, the first group was 0.29 eV (26.6%) off, and the first misses. 49 more measured values have no calculated one. A measured peak's assignment to a bonding is itself often inferred, and some were measured on another shell, as Ga's and Ge's 3d. Of the shifts in the first two groups, O's 12 were 0.50 eV (32.1%) off. As a test of the frozen core, HSE06's shifts between gas molecules were set against all-electron ΔSCF in PySCF: Hf 4f was, on average over 3 shifts, 0.29 eV (21%) too large; O 1s was, on average over 15 shifts, 0.02 eV (1%) off. In r²SCAN, a cell of twice the area moved six shifts in three clean stacks by up to 0.04 eV (4% of a shift of 1 eV), and a 4 × 4 mesh of k-points by up to 0.01. A shift between two layers includes this model's interface dipole. Its error can only be judged from the band offsets, which have the functional's own error too. In our DFT code's HSE06 its barrier for holes from amorphous HfO₂ into amorphous SiO₂, as a mean over its interfaces, is 0.37 eV (36%) under the median of 2 laboratories' measurements. Over this study's defects the size checks average 0.02, 0.03 and 0.07 eV at charges 0, ±1 and ±2 (about 9, 3 and 6% of the initial-state changes), though far-reaching forms have none. At ±3 and ±4, where few have one, the correction for the defect's images averages 0.4 eV (25%). No higher charge has one, so those are the least sure. ", "notes": ["An unpaired electron splits the lines of the atoms that it lies on, and the values are of the mean."], "conventions": "A shift is positive where the binding energy is higher, and counts from a layer's mean line in the clean stack: Hf 4f and O 1s from that of the amorphous HfO₂. A mean line is that of the layer's regular inner atoms, with their mean initial state and the mean screening of up to three of them. A shift's initial-state part is that of the core's Kohn–Sham level in the ground state, and its final-state part is the rest, which comes from how the hole is screened. Each binding energy is calculated as a difference from the same line in a gas, and put on an absolute scale by the measured O 1s at 539.9 eV in H₂O (as given in Huang, J. Chem. Theory Comput., 20, 7990, 2024). A shift uses no measured value. The valence edge of amorphous HfO₂ is its bulk's, at the layer's middle in the clean stack, in each functional's own bands, and a crystal's includes spin–orbit coupling. Its distance from this cell's last filled level is our DFT code's, with r²SCAN's for PBEsol. A measurement from the Fermi level is higher by that level's height over the edge. An IAO charge is an atom's charge in our DFT code's intrinsic atomic orbitals, in HSE06, without the hole. Atoms keep their numbers in the clean stack. A depth counts from the plane that divides two layers, which an interface's own atoms can lie on either side of. Interface 1 is amorphous HfO₂ under amorphous SiO₂. Interface 2 is amorphous HfO₂ over amorphous SiO₂. Added atoms follow the last. A change is an atom's binding energy with the defect, less its own in the clean stack. Places in Å count from the defect's centre, with z across the layers. A size check is what a cell of twice the area, relaxed again, would add to a line's initial-state part, going by the potential at that atom in our DFT code's HSE06. The values don't include it.", "mean_lines_of_the_clean_stack": [{"line": "Hf 4f", "layer": "amorphous HfO₂", "inner_atoms": 22, "of_which_a_hole_counts_in_the_mean": 3, "shift_eV": "the zero", "Hf 4f binding energy from the valence edge of amorphous HfO₂, less that of gaseous HfF₄ from the vacuum, eV": {"HSE06": -11.5, "r²SCAN": -10.71, "PBEsol": -10.43}, "standard_deviation_of_their_initial_state_shifts_in_PBEsol_eV": 0.26, "slope_of_the_layer's_initial_state_shifts_along_z_in_PBEsol_eV_per_nm": -0.24, "part of the line that is screening by the other layers, in the continuum model, eV": 0.05}, {"line": "O 1s", "layer": "amorphous HfO₂", "inner_atoms": 38, "of_which_a_hole_counts_in_the_mean": 3, "shift_eV": "the zero", "O 1s binding energy from the valence edge of amorphous HfO₂, eV": {"HSE06": 527.54, "r²SCAN": 528.27, "PBEsol": 528.68}, "standard_deviation_of_their_initial_state_shifts_in_PBEsol_eV": 0.28, "slope_of_the_layer's_initial_state_shifts_along_z_in_PBEsol_eV_per_nm": -0.24, "part of the line that is screening by the other layers, in the continuum model, eV": 0.06}, {"line": "O 1s", "layer": "amorphous SiO₂", "inner_atoms": 34, "of_which_a_hole_counts_in_the_mean": 3, "shift_eV": {"HSE06": 1.75, "r²SCAN": 1.81, "PBEsol": 1.71}, "O 1s binding energy from the valence edge of amorphous HfO₂, eV": {"HSE06": 529.28, "r²SCAN": 530.08, "PBEsol": 530.39}, "standard_deviation_of_their_initial_state_shifts_in_PBEsol_eV": 0.18, "slope_of_the_layer's_initial_state_shifts_along_z_in_PBEsol_eV_per_nm": -0.17, "part of the line that is screening by the other layers, in the continuum model, eV": -0.1}], "the_same_atoms_in_the_clean_stack": [{"atom": "Hf37", "place": "4.8 Å into the amorphous HfO₂ from interface 2", "bonds_angstrom": {"O218": 2.015, "O73": 2.023, "O189": 2.025, "O181": 2.085, "O202": 2.175, "O63": 2.206}, "iao_charge": 1.55, "Hf 4f shift, eV": {"HSE06": -0.41, "r²SCAN": -0.38, "PBEsol": -0.35}, "parts_of_PBEsol's_shift_eV": {"initial_state": -0.37, "final_state": 0.02}}, {"atom": "O218", "place": "3.3 Å into the amorphous HfO₂ from interface 2", "bonds_angstrom": {"Hf13": 1.991, "Hf37": 2.015, "Hf5": 2.072}, "bond_angles_degrees": [111, 114, 123], "iao_charge": -0.69, "O 1s shift, eV": {"HSE06": -0.34, "r²SCAN": -0.34, "PBEsol": -0.3}, "parts_of_PBEsol's_shift_eV": {"initial_state": -0.41, "final_state": 0.11}}, {"atom": "O219", "place": "5.1 Å into the amorphous HfO₂ from interface 1", "bonds_angstrom": {"Hf17": 2.004, "Hf7": 2.015, "Hf33": 2.118}, "bond_angles_degrees": [106, 111, 141], "iao_charge": -0.73, "O 1s shift, eV": {"HSE06": -0.15, "r²SCAN": -0.14, "PBEsol": -0.13}, "parts_of_PBEsol's_shift_eV": {"initial_state": -0.2, "final_state": 0.07}}], "with_the_defect": [{"charge": "+2", "net_spin_moment_mu_B": 0, "Fermi levels at which our DFT code's HSE06 has it lowest of the charges that stayed at the defect, in eV over the valence edge of amorphous HfO₂ where that layer comes nearest, in a gap of 5.55 eV": [0.0, 3.72], "place": "5.5 Å into the amorphous HfO₂ from interface 1", "atoms_with_a_hole": [{"atom": "Hf37", "which": "2.2 Å from the defect's centre", "place": "4.7 Å into the amorphous HfO₂ from interface 2", "bonds_angstrom": {"O218": 1.916, "O73": 2.031, "O202": 2.054, "O181": 2.071, "O63": 2.103, "O184": 2.585}, "iao_charge": 1.55, "Hf 4f shift, eV": {"HSE06": 0.24, "r²SCAN": 0.22, "PBEsol": 0.21}, "parts_of_PBEsol's_shift_eV": {"initial_state": 0.21, "final_state": 0.0}, "change_eV": {"HSE06": 0.66, "r²SCAN": 0.61, "PBEsol": 0.56}, "parts_of_PBEsol's_change_eV": {"initial_state": 0.58, "final_state": -0.02}}, {"atom": "O218", "which": "3.9 Å from the defect's centre", "place": "3.2 Å into the amorphous HfO₂ from interface 2", "bonds_angstrom": {"Hf37": 1.916, "Hf13": 2.015, "Hf5": 2.126}, "bond_angles_degrees": [110, 110, 118], "iao_charge": -0.65, "O 1s shift, eV": {"HSE06": 0.35, "r²SCAN": 0.32, "PBEsol": 0.32}, "parts_of_PBEsol's_shift_eV": {"initial_state": 0.25, "final_state": 0.07}, "change_eV": {"HSE06": 0.69, "r²SCAN": 0.67, "PBEsol": 0.63}, "parts_of_PBEsol's_change_eV": {"initial_state": 0.66, "final_state": -0.03}}, {"atom": "O219", "which": "2.1 Å from the defect's centre", "place": "5.2 Å into the amorphous HfO₂ from interface 1", "bonds_angstrom": {"Hf7": 2.078, "Hf33": 2.086, "Hf17": 2.134}, "bond_angles_degrees": [105, 123, 131], "iao_charge": -0.79, "O 1s shift, eV": {"HSE06": 0.43, "r²SCAN": 0.4, "PBEsol": 0.33}, "parts_of_PBEsol's_shift_eV": {"initial_state": 0.38, "final_state": -0.05}, "change_eV": {"HSE06": 0.58, "r²SCAN": 0.54, "PBEsol": 0.46}, "parts_of_PBEsol's_change_eV": {"initial_state": 0.58, "final_state": -0.12}}], "near_atoms_angstrom": {"O219": [0.88, 1.91, 0.36], "Hf37": [-0.57, -0.69, -2.03], "Hf7": [2.09, 0.58, -0.68], "O107": [-2.16, 0.87, 0.74], "O202": [0.77, 0.86, -2.19], "Hf33": [-0.6, 1.59, 1.8], "O224": [2.4, -0.31, 1.08], "O184": [1.79, -1.51, -1.38], "O181": [-1.09, -2.49, -1.15], "O73": [-2.53, -0.53, -1.55], "O119": [-2.2, -1.88, 1.19], "O77": [-1.15, -0.12, 2.91], "O186": [-2.01, 2.05, -2.1], "O215": [1.17, 1.7, 3.01], "O106": [-1.42, 3.33, 0.97], "Hf38": [-2.81, 2.56, -0.36], "O218": [0.14, -1.7, -3.5]}, "PBEsol's initial-state changes of the near atoms' lines, with no hole, eV": {"O219 1s": 0.58, "Hf37 4f": 0.58, "Hf7 4f": 0.5, "O107 1s": 0.51, "O202 1s": 0.6, "Hf33 4f": 0.18, "O224 1s": 0.5, "O184 1s": 0.72, "O181 1s": 0.23, "O73 1s": 0.25, "O119 1s": 0.31, "O77 1s": 0.35, "O186 1s": 0.16, "O215 1s": 0.48, "O106 1s": 0.35, "Hf38 4f": 0.33, "O218 1s": 0.66}}, {"charge": "+1", "net_spin_moment_mu_B": 1, "hirshfeld_spins_in_dft's_HSE06": {"Hf7": 0.3, "Hf37": 0.37}, "Fermi levels at which our DFT code's HSE06 has it lowest of the charges that stayed at the defect, in eV over the valence edge of amorphous HfO₂ where that layer comes nearest, in a gap of 5.55 eV": [3.73, 4.34], "place": "5.5 Å into the amorphous HfO₂ from interface 1", "atoms_with_a_hole": [{"atom": "Hf37", "which": "2.1 Å from the defect's centre", "place": "4.8 Å into the amorphous HfO₂ from interface 2", "bonds_angstrom": {"O218": 1.966, "O73": 2.031, "O181": 2.073, "O202": 2.124, "O63": 2.171, "O184": 2.735}, "iao_charge": 1.38, "Hf 4f shift, eV": {"HSE06": -0.65, "r²SCAN": -0.6, "PBEsol": -0.47}, "parts_of_PBEsol's_shift_eV": {"initial_state": -0.14, "final_state": -0.33}, "change_eV": {"HSE06": -0.24, "r²SCAN": -0.22, "PBEsol": -0.12}, "parts_of_PBEsol's_change_eV": {"initial_state": 0.23, "final_state": -0.35}, "size_check_eV": 0.0}, {"atom": "O218", "which": "3.8 Å from the defect's centre", "place": "3.2 Å into the amorphous HfO₂ from interface 2", "bonds_angstrom": {"Hf37": 1.966, "Hf13": 2.002, "Hf5": 2.093}, "bond_angles_degrees": [112, 112, 121], "iao_charge": -0.68, "O 1s shift, eV": {"HSE06": -0.07, "r²SCAN": -0.08, "PBEsol": -0.04}, "parts_of_PBEsol's_shift_eV": {"initial_state": -0.07, "final_state": 0.03}, "change_eV": {"HSE06": 0.27, "r²SCAN": 0.26, "PBEsol": 0.26}, "parts_of_PBEsol's_change_eV": {"initial_state": 0.33, "final_state": -0.07}, "size_check_eV": 0.01}, {"atom": "O219", "which": "2.2 Å from the defect's centre", "place": "5.2 Å into the amorphous HfO₂ from interface 1", "bonds_angstrom": {"Hf7": 2.041, "Hf33": 2.082, "Hf17": 2.093}, "bond_angles_degrees": [107, 123, 129], "iao_charge": -0.76, "O 1s shift, eV": {"HSE06": 0.22, "r²SCAN": 0.21, "PBEsol": 0.17}, "parts_of_PBEsol's_shift_eV": {"initial_state": 0.23, "final_state": -0.06}, "change_eV": {"HSE06": 0.36, "r²SCAN": 0.35, "PBEsol": 0.3}, "parts_of_PBEsol's_change_eV": {"initial_state": 0.42, "final_state": -0.12}, "size_check_eV": 0.02}], "near_atoms_angstrom": {"Hf37": [-0.56, -0.62, -1.93], "Hf7": [1.96, 0.61, -0.67], "O219": [0.9, 2.02, 0.37], "Hf33": [-0.59, 1.54, 1.75], "O107": [-2.24, 0.89, 0.78], "O202": [0.86, 0.91, -2.33], "O224": [2.42, -0.3, 1.09], "O184": [1.95, -1.58, -1.4], "O181": [-1.08, -2.47, -1.17], "O73": [-2.54, -0.5, -1.5], "O119": [-2.2, -1.87, 1.21], "O77": [-1.17, -0.14, 2.92], "O186": [-1.97, 2.05, -2.08], "O215": [1.17, 1.64, 2.99], "O106": [-1.41, 3.32, 0.96], "O218": [0.23, -1.59, -3.45], "Hf38": [-2.82, 2.56, -0.35]}, "PBEsol's initial-state changes of the near atoms' lines, with no hole, eV": {"Hf37 4f": 0.23, "Hf7 4f": 0.13, "O219 1s": 0.42, "Hf33 4f": 0.1, "O107 1s": 0.33, "O202 1s": 0.25, "O224 1s": 0.24, "O184 1s": 0.34, "O181 1s": 0.14, "O73 1s": 0.11, "O119 1s": 0.18, "O77 1s": 0.18, "O186 1s": 0.08, "O215 1s": 0.26, "O106 1s": 0.21, "O218 1s": 0.33, "Hf38 4f": 0.2}}, {"charge": "0", "net_spin_moment_mu_B": 0, "Fermi levels at which our DFT code's HSE06 has it lowest of the charges that stayed at the defect, in eV over the valence edge of amorphous HfO₂ where that layer comes nearest, in a gap of 5.55 eV": [4.36, 5.55], "place": "5.5 Å into the amorphous HfO₂ from interface 1", "atoms_with_a_hole": [{"atom": "Hf37", "which": "2.0 Å from the defect's centre", "place": "4.8 Å into the amorphous HfO₂ from interface 2", "bonds_angstrom": {"O218": 2.008, "O73": 2.028, "O181": 2.075, "O202": 2.17, "O63": 2.223, "O184": 2.81}, "iao_charge": 1.28, "Hf 4f shift, eV": {"HSE06": -1.23, "r²SCAN": -1.16, "PBEsol": -0.96}, "parts_of_PBEsol's_shift_eV": {"initial_state": -0.49, "final_state": -0.47}, "change_eV": {"HSE06": -0.81, "r²SCAN": -0.77, "PBEsol": -0.61}, "parts_of_PBEsol's_change_eV": {"initial_state": -0.12, "final_state": -0.49}, "size_check_eV": -0.02}, {"atom": "O218", "which": "3.7 Å from the defect's centre", "place": "3.3 Å into the amorphous HfO₂ from interface 2", "bonds_angstrom": {"Hf13": 1.99, "Hf37": 2.008, "Hf5": 2.074}, "bond_angles_degrees": [112, 114, 123], "iao_charge": -0.69, "O 1s shift, eV": {"HSE06": -0.39, "r²SCAN": -0.39, "PBEsol": -0.33}, "parts_of_PBEsol's_shift_eV": {"initial_state": -0.35, "final_state": 0.02}, "change_eV": {"HSE06": -0.05, "r²SCAN": -0.04, "PBEsol": -0.02}, "parts_of_PBEsol's_change_eV": {"initial_state": 0.06, "final_state": -0.08}, "size_check_eV": 0.03}, {"atom": "O219", "which": "2.4 Å from the defect's centre", "place": "5.1 Å into the amorphous HfO₂ from interface 1", "bonds_angstrom": {"Hf7": 2.002, "Hf17": 2.041, "Hf33": 2.076}, "bond_angles_degrees": [111, 111, 138], "iao_charge": -0.71, "O 1s shift, eV": {"HSE06": -0.04, "r²SCAN": -0.02, "PBEsol": -0.01}, "parts_of_PBEsol's_shift_eV": {"initial_state": 0.03, "final_state": -0.04}, "change_eV": {"HSE06": 0.11, "r²SCAN": 0.12, "PBEsol": 0.13}, "parts_of_PBEsol's_change_eV": {"initial_state": 0.23, "final_state": -0.1}, "size_check_eV": 0.01}], "near_atoms_angstrom": {"Hf37": [-0.59, -0.56, -1.84], "Hf7": [1.87, 0.65, -0.63], "Hf33": [-0.54, 1.39, 1.59], "O219": [1.0, 2.12, 0.41], "O107": [-2.35, 0.89, 0.82], "O202": [0.88, 0.96, -2.36], "O224": [2.47, -0.33, 1.08], "O184": [1.99, -1.58, -1.38], "O181": [-1.1, -2.45, -1.17], "O73": [-2.58, -0.48, -1.47], "O77": [-1.19, -0.19, 2.9], "O119": [-2.22, -1.9, 1.22], "O215": [1.15, 1.52, 2.96], "O186": [-1.97, 2.06, -2.07], "O106": [-1.39, 3.25, 0.92], "O218": [0.26, -1.51, -3.39], "Hf38": [-2.84, 2.56, -0.35]}, "PBEsol's initial-state changes of the near atoms' lines, with no hole, eV": {"Hf37 4f": -0.12, "Hf7 4f": -0.34, "Hf33 4f": -0.04, "O219 1s": 0.23, "O107 1s": 0.13, "O202 1s": -0.03, "O224 1s": 0.07, "O184 1s": 0.07, "O181 1s": 0.03, "O73 1s": -0.02, "O77 1s": 0.01, "O119 1s": 0.03, "O215 1s": 0.02, "O186 1s": -0.01, "O106 1s": 0.04, "O218 1s": 0.06, "Hf38 4f": 0.06}}], "agreement_of_the_functionals_on_the_changes": {"margin": 0.1, "all methods": {"on_each_atom's_sign": {"agree": 8, "disagree": 0, "too_close_to_tell": 1}, "on_each_pair's_order": {"agree": 32, "disagree": 0, "too_close_to_tell": 4}}, "r²SCAN against HSE06": {"on_each_atom's_sign": {"agree": 8, "disagree": 0, "too_close_to_tell": 1}, "on_each_pair's_order": {"agree": 33, "disagree": 0, "too_close_to_tell": 3}, "mean_difference": -0.00556, "mean_absolute_difference_as_percent_of_the_mean_size": 5.6, "mean_absolute_difference_in_changes_between_atoms_as_percent_of_their_mean_size": 6.1}, "PBEsol against HSE06": {"on_each_atom's_sign": {"agree": 8, "disagree": 0, "too_close_to_tell": 1}, "on_each_pair's_order": {"agree": 32, "disagree": 0, "too_close_to_tell": 4}, "mean_difference": 0.00222, "mean_absolute_difference_as_percent_of_the_mean_size": 19.1, "mean_absolute_difference_in_changes_between_atoms_as_percent_of_their_mean_size": 21.5}}, "median minutes for one hole on 32 CPUs, with each functional starting from the last one's orbitals": {"PBEsol": 5.4, "r²SCAN": 5.4, "HSE06": 35.9}, "run_times": ["single points of the ground state in VASP, in PBEsol, then r²SCAN, then HSE06, 4 runs (224 to 225 atoms): 2,423 to 7,528 s each on 32 vCPUs (AMD EPYC, Intel Xeon).", "single points with a core hole in VASP, in PBEsol, then r²SCAN, then HSE06, 21 runs (224 to 225 atoms): 1,416 to 5,924 s each on 32 vCPUs (AMD EPYC, Intel Xeon).", "single points with a core hole in VASP, in PBEsol, then r²SCAN, 2 runs (224 atoms): 782 to 783 s each on 32 vCPUs (AMD EPYC)."]}